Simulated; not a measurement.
{"material": "amorphous SiO₂/largely crystalline HfO₂ with an oxide layer of 75% V and 25% Mg", "family": "dipole layers between amorphous silica and largely crystalline hafnia", "design": {"dopant": "Mg", "codopant": "V", "share": 75}, "added_cations_1e14_per_cm2": {"Mg": 1.81, "V": 5.44}, "method": "Learned potentials made this structure. NEP89 quenched the two films, and PET-MAD relaxed them, and then, with every mass set to 25 u, melted the middle of the stack at 5000 K, held it at 3200 K for 4.5 ps, cooled it to 1400 K in 9 ps and then to 100 K, and relaxed it. r²SCAN at 500 eV (PAW, Γ point, dipole correction) then relaxed it for up to 12 steps, towards 0.12 eV/Å. Atoms tagged 0 stayed where the potentials put them, and those tagged 2 moved as one body. The undoped stacks' and crystalline oxides' values were calculated beforehand in the DFT code, with the same PAW files. A threshold shift is the vacuum step of a blank, which is the same stack with a layer of HfO₂, less this stack's.", "check_against_measurements": "This method missed its check: for six elements, differences between mean shifts were 0.32 V off, where 0.25 was allowed and predicting no change gives 0.44. That supports a large change's direction, and not its size. The other quantities are unchecked. No measured shift was compared for V.", "limits": "There is no silicon channel, gate metal or fixed charge, and the layer was put at the interface by hand. The potentials have no explicit long-range electrostatics. PET-MAD's energies favour large dipoles more than r²SCAN's do, so it probably exaggerates differences between layers. The slab's free faces can set its gap. The melt's height is fixed by an assumed volume for each oxide, which the added thickness mostly repeats.", "note": "This is one small glass. Its step scatters from glass to glass by 0.6 to 1.2 V, depending on the layer, so only the mean of many is a prediction. A state's shares are as the DFT code divides it among the atoms, and another division would give other shares.", "zero_of_the_shifts": "The blank only adds HfO₂ to HfO₂, which should shift nothing, yet its vacuum step lies 0.26 ± 0.05 V from that of the stack with no layer, for an unknown cause. So the zero of these shifts is unsure by about that much, and those from the blank were mostly more negative than the measured ones. This layer's mean shift is negative from the blank and positive from the stack with no layer, so the calculation doesn't show which way it moves a threshold.", "threshold_shift_of_all_cells_V": {"mean": -0.154, "standard_error": 0.07, "cells": 122, "mean_from_the_stack_with_no_layer": 0.121}, "r2SCAN": {"vacuum_step_hafnia_less_silica_eV": -0.854, "slab_gap_eV": 1.676, "highest_filled_state_shares": {"O": 0.96, "Si": 0.0, "Hf": 0.01, "Mg": 0.01, "V": 0.02}, "lowest_empty_state_shares": {"O": 0.25, "Si": 0.01, "Hf": 0.0, "Mg": 0.0, "V": 0.74}, "threshold_shift_V": -0.937, "largest_force_left_eV_per_angstrom": 0.098, "dopants": {"Mg": {"effective_coordination_number": 3.56, "oxygen_bond_angstrom": 1.981, "share_of_its_oxygens_on_Si": 0.57, "share_of_its_oxygens_on_Hf": 0.0}, "V": {"effective_coordination_number": 3.92, "oxygen_bond_angstrom": 1.73, "share_of_its_oxygens_on_Si": 0.09, "share_of_its_oxygens_on_Hf": 0.55}}, "Si_O_Si_bridges": 46, "oxygens_on_one_Si": 4, "O_O_bonds": 0}, "structure_from_the_learned_potentials": {"cell_angstrom": [10.5, 10.5, 30.0], "elements": "O O Si O Si O Si O O O O Si O Si O O Si O O O O O O Si O O O O Si O O O Si Si Si O O Si O O Si O Si O O Si Si O O Si O Si Si O Si Si O O O O O O O O O O O Si O O Si Si Hf O O Hf O Hf Hf O O O O O O Hf O Hf O O O O O Hf Hf O Hf Hf O O Hf Hf O O Hf Hf Hf O O Hf O Hf O O O O O O Hf Hf O O O Hf O Hf O O O O O O O O O O O O Hf O O O Hf Hf Mg V O O O V O O Mg O O V O O V O O O O O V O O O V", "tags": "1110001100010010101011111100111101111010010011000101000010111001101101012222221122122222112122221221112112112121112222121212112111211111211211211111111111111111111111111", "positions_angstrom": [[7.246, 3.164, 10.75], [3.195, 5.044, 10.393], [1.021, 7.556, 11.429], [10.055, 2.446, 9.225], [4.059, 4.326, 6.275], [10.076, 6.903, 8.067], [4.383, 5.678, 11.315], [7.958, 1.392, 12.705], [9.13, 8.247, 6.188], [6.52, 6.773, 8.03], [8.006, 0.011, 6.12], [4.402, 8.692, 10.893], [5.602, 4.932, 6.209], [1.937, 6.441, 5.967], [1.559, 7.313, 9.942], [5.473, 0.71, 6.858], [9.776, 5.26, 11.739], [7.048, 4.171, 8.262], [8.622, 6.408, 11.992], [9.766, 10.467, 7.973], [8.82, 0.427, 10.421], [5.813, 8.249, 10.305], [3.63, 9.457, 9.664], [2.977, 0.469, 9.6], [4.838, 3.241, 9.472], [10.14, 8.328, 11.176], [3.003, 5.303, 5.429], [2.064, 6.485, 7.592], [8.797, 0.127, 11.984], [4.986, 0.066, 17.095], [1.889, 3.286, 9.178], [4.139, 4.944, 12.719], [3.913, 1.186, 6.702], [8.614, 7.901, 11.352], [6.267, 3.975, 9.718], [4.559, 9.744, 12.122], [1.795, 8.773, 12.17], [9.46, 9.825, 6.483], [5.814, 5.357, 10.551], [7.665, 1.368, 8.315], [1.809, 9.397, 6.225], [8.165, 7.714, 9.834], [6.841, 5.403, 7.207], [6.835, 9.361, 8.234], [8.027, 9.19, 12.19], [0.555, 3.374, 10.116], [6.793, 7.977, 9.089], [0.389, 10.054, 5.699], [3.007, 0.001, 5.992], [3.883, 0.722, 12.26], [3.948, 2.685, 5.983], [3.357, 3.938, 9.216], [1.074, 7.456, 8.428], [0.328, 6.162, 5.662], [9.141, 1.09, 8.989], [9.542, 6.713, 6.54], [2.376, 0.645, 12.833], [3.537, 4.511, 7.756], [3.804, 1.307, 10.745], [4.707, 1.683, 13.255], [10.149, 4.79, 10.226], [3.166, 1.264, 8.147], [1.465, 8.93, 7.788], [1.05, 3.14, 11.606], [3.924, 7.241, 11.453], [2.218, 7.992, 5.463], [10.318, 0.159, 12.528], [7.787, 3.061, 12.277], [8.254, 5.712, 6.427], [1.497, 0.259, 10.338], [6.946, 0.243, 7.364], [1.292, 10.344, 11.939], [9.889, 8.808, 24.133], [2.885, 2.31, 22.565], [8.134, 4.714, 24.56], [8.137, 0.9, 23.045], [9.883, 2.312, 22.562], [4.636, 0.9, 23.048], [2.108, 8.124, 16.922], [8.164, 1.168, 20.938], [2.885, 7.558, 22.548], [1.137, 9.952, 24.565], [5.678, 7.987, 16.578], [8.14, 9.956, 24.566], [9.887, 5.031, 22.746], [6.387, 8.809, 24.137], [6.385, 10.285, 22.756], [1.138, 6.146, 23.028], [2.701, 6.598, 15.724], [9.757, 3.905, 18.851], [4.633, 9.956, 24.571], [1.05, 9.028, 20.3], [9.892, 7.558, 22.546], [2.887, 3.564, 24.146], [6.386, 3.567, 24.141], [8.134, 2.27, 24.517], [2.921, 2.636, 20.478], [9.885, 3.565, 24.144], [9.888, 10.285, 22.75], [1.108, 9.846, 17.176], [4.716, 10.439, 19.224], [8.163, 5.148, 19.27], [4.638, 2.268, 24.522], [4.761, 3.701, 20.768], [6.381, 7.887, 20.469], [1.137, 0.899, 23.044], [9.931, 2.527, 20.399], [1.145, 6.474, 20.894], [1.136, 7.51, 24.504], [9.886, 7.78, 20.438], [1.137, 4.708, 24.562], [1.04, 5.116, 18.967], [6.693, 3.323, 13.413], [4.465, 6.323, 20.705], [6.387, 5.032, 22.74], [8.139, 7.516, 24.499], [6.382, 2.311, 22.561], [2.888, 5.029, 22.748], [2.77, 7.82, 20.311], [8.137, 6.149, 23.026], [2.181, 6.885, 18.575], [4.638, 4.713, 24.562], [8.165, 3.677, 20.736], [2.886, 8.807, 24.136], [1.198, 1.25, 20.9], [8.102, 10.402, 19.332], [1.132, 2.265, 24.518], [2.965, 1.307, 18.95], [6.164, 5.636, 15.409], [6.352, 4.032, 18.985], [6.389, 7.562, 22.547], [3.1, 9.185, 18.676], [1.17, 3.702, 20.467], [8.169, 8.985, 20.806], [4.765, 5.508, 17.588], [8.167, 6.424, 20.89], [4.64, 7.515, 24.499], [0.21, 7.411, 16.494], [6.469, 2.551, 20.473], [2.886, 10.283, 22.752], [7.966, 6.2, 17.26], [4.671, 1.17, 20.896], [4.637, 6.148, 23.027], [1.301, 0.078, 18.954], [2.137, 4.355, 12.631], [2.314, 4.897, 15.69], [6.348, 6.45, 19.089], [4.579, 8.901, 20.669], [6.004, 2.199, 15.555], [9.166, 7.696, 17.143], [1.423, 4.493, 17.146], [9.897, 0.99, 18.998], [5.187, 4.355, 14.274], [9.298, 8.814, 18.586], [8.397, 8.628, 16.114], [4.813, 5.032, 19.425], [3.193, 4.428, 19.173], [9.88, 6.397, 18.963], [6.221, 1.509, 14.162], [3.699, 3.988, 15.437], [6.109, 10.296, 14.562], [6.502, 1.208, 18.987], [1.353, 4.59, 14.361], [6.422, 9.24, 18.966], [6.134, 6.319, 16.89], [0.706, 6.106, 12.181], [9.097, 3.976, 12.503], [3.502, 9.135, 15.536], [5.083, 9.487, 15.871]]}, "structure_after_r2SCAN": {"cell_angstrom": [10.5, 10.5, 30.0], "elements": "O O Si O Si O Si O O O O Si O Si O O Si O O O O O O Si O O O O Si O O O Si Si Si O O Si O O Si O Si O O Si Si O O Si O Si Si O Si Si O O O O O O O O O O O Si O O Si Si Hf O O Hf O Hf Hf O O O O O O Hf O Hf O O O O O Hf Hf O Hf Hf O O Hf Hf O O Hf Hf Hf O O Hf O Hf O O O O O O Hf Hf O O O Hf O Hf O O O O O O O O O O O O Hf O O O Hf Hf Mg V O O O V O O Mg O O V O O V O O O O O V O O O V", "tags": "1110001100010010101011111100111101111010010011000101000010111001101101012222221122122222112122221221112112112121112222121212112111211111211211211111111111111111111111111", "positions_angstrom": [[7.259, 3.187, 10.758], [3.219, 5.012, 10.418], [1.044, 7.566, 11.42], [10.055, 2.446, 9.225], [4.059, 4.326, 6.275], [10.076, 6.903, 8.067], [4.417, 5.683, 11.302], [8.036, 1.428, 12.663], [9.13, 8.247, 6.188], [6.52, 6.773, 8.03], [8.006, 0.011, 6.12], [4.411, 8.684, 10.889], [5.602, 4.932, 6.209], [1.937, 6.441, 5.967], [1.578, 7.31, 9.932], [5.473, 0.71, 6.858], [9.814, 5.28, 11.711], [7.048, 4.171, 8.262], [8.646, 6.415, 11.956], [9.766, 10.467, 7.973], [8.846, 0.408, 10.409], [5.826, 8.239, 10.312], [3.649, 9.461, 9.663], [3.011, 0.48, 9.613], [4.854, 3.234, 9.465], [10.166, 8.334, 11.151], [3.003, 5.303, 5.429], [2.064, 6.485, 7.592], [8.838, 0.136, 11.977], [5.639, 0.103, 17.189], [1.906, 3.274, 9.181], [4.266, 4.968, 12.723], [3.913, 1.186, 6.702], [8.639, 7.917, 11.336], [6.278, 3.98, 9.716], [4.589, 9.714, 12.13], [1.823, 8.78, 12.156], [9.46, 9.825, 6.483], [5.832, 5.376, 10.508], [7.665, 1.368, 8.315], [1.809, 9.397, 6.225], [8.179, 7.741, 9.819], [6.841, 5.403, 7.207], [6.835, 9.361, 8.234], [8.067, 9.2, 12.189], [0.57, 3.376, 10.115], [6.793, 7.977, 9.089], [0.389, 10.054, 5.699], [3.007, 0.001, 5.992], [3.939, 0.698, 12.279], [3.948, 2.685, 5.983], [3.373, 3.929, 9.218], [1.074, 7.456, 8.428], [0.328, 6.162, 5.662], [9.141, 1.09, 8.989], [9.542, 6.713, 6.54], [2.425, 0.646, 12.84], [3.537, 4.511, 7.756], [3.859, 1.294, 10.76], [4.785, 1.62, 13.283], [10.174, 4.796, 10.199], [3.166, 1.264, 8.147], [1.465, 8.93, 7.788], [1.082, 3.177, 11.61], [3.918, 7.232, 11.424], [2.218, 7.992, 5.463], [10.358, 0.165, 12.522], [7.855, 3.066, 12.262], [8.254, 5.712, 6.427], [1.532, 0.286, 10.346], [6.946, 0.243, 7.364], [1.334, 10.358, 11.944], [10.55, 8.943, 24.211], [3.546, 2.446, 22.643], [8.795, 4.85, 24.638], [8.799, 1.035, 23.123], [10.544, 2.448, 22.64], [5.297, 1.035, 23.126], [2.708, 8.221, 17.008], [8.818, 1.292, 21.01], [3.546, 7.693, 22.626], [1.798, 10.087, 24.643], [6.284, 8.031, 16.605], [8.801, 10.092, 24.644], [10.548, 5.166, 22.824], [7.049, 8.944, 24.215], [7.047, 10.42, 22.834], [1.8, 6.281, 23.106], [3.227, 6.687, 15.753], [10.406, 3.997, 18.952], [5.295, 10.091, 24.649], [1.663, 9.135, 20.351], [10.553, 7.694, 22.624], [3.548, 3.699, 24.224], [7.047, 3.702, 24.219], [8.796, 2.406, 24.595], [3.583, 2.767, 20.552], [10.546, 3.7, 24.222], [10.549, 10.42, 22.828], [1.709, 9.921, 17.278], [5.365, 10.545, 19.312], [8.814, 5.235, 19.358], [5.299, 2.404, 24.6], [5.436, 3.851, 20.859], [7.019, 7.992, 20.545], [1.798, 1.034, 23.122], [10.583, 2.624, 20.481], [1.799, 6.597, 20.966], [1.798, 7.645, 24.582], [10.515, 7.893, 20.507], [1.798, 4.844, 24.64], [1.698, 5.235, 19.075], [6.789, 3.351, 13.432], [5.106, 6.444, 20.796], [7.048, 5.167, 22.818], [8.801, 7.651, 24.577], [7.043, 2.446, 22.639], [3.55, 5.164, 22.826], [3.412, 7.946, 20.399], [8.799, 6.284, 23.104], [2.862, 6.992, 18.658], [5.299, 4.848, 24.64], [8.813, 3.799, 20.83], [3.548, 8.942, 24.214], [1.865, 1.366, 20.966], [8.747, 10.506, 19.406], [1.794, 2.401, 24.596], [3.629, 1.445, 19.02], [6.699, 5.714, 15.355], [7.006, 4.117, 19.056], [7.05, 7.697, 22.625], [3.728, 9.321, 18.782], [1.82, 3.814, 20.562], [8.83, 9.111, 20.889], [5.433, 5.522, 17.61], [8.804, 6.549, 20.952], [5.302, 7.65, 24.577], [0.824, 7.476, 16.608], [7.125, 2.654, 20.551], [3.548, 10.418, 22.83], [8.549, 6.24, 17.314], [5.332, 1.311, 20.97], [5.298, 6.283, 23.105], [1.971, 0.201, 19.029], [2.226, 4.34, 12.669], [2.694, 5.031, 15.714], [6.934, 6.517, 19.183], [5.227, 9.024, 20.759], [6.012, 2.257, 15.591], [9.754, 7.75, 17.186], [1.943, 4.621, 17.228], [10.547, 1.073, 19.086], [5.45, 4.6, 14.282], [9.843, 8.868, 18.612], [9.005, 8.614, 16.085], [5.487, 5.141, 19.52], [3.842, 4.536, 19.26], [10.517, 6.49, 19.04], [6.297, 1.614, 14.196], [4.029, 4.073, 15.435], [6.528, 10.408, 14.59], [7.158, 1.308, 19.061], [1.642, 4.755, 14.434], [7.064, 9.33, 19.054], [6.744, 6.344, 16.873], [0.726, 6.117, 12.162], [9.153, 3.994, 12.481], [4.067, 9.222, 15.65], [5.664, 9.541, 15.946]]}, "run_times": ["melt and quench of 2 cells with the learned potential PET-MAD, 64 runs (169 atoms): 4,422 to 5,879 s each on 4 vCPUs (AMD EPYC).", "r²SCAN relaxation, 128 runs (169 atoms): 109 to 1,428 s each on 16 vCPUs (AMD EPYC, Intel Xeon).", "HSE06 single point, 4 runs (169 atoms): 686 to 1,022 s each on 16 vCPUs (AMD EPYC)."]}